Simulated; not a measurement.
{"material": "amorphous Hf₇₂Al₂₈ oxynitride with 50% N", "nominal_atomic_percent": {"Al": 11.25, "Hf": 28.94, "N": 29.9, "O": 29.9}, "how_its_cells_were_made": "The learned potential PET-MAD-S 1.6 cooled 6 melts of about 97 atoms (starting temperature 4300 to 4500 K) at 94 to 99 K/ps, with its pressure corrected to DFT's, to 45% of their starting temperature, and then to 300 K in a few ps. VASP, in r²SCAN+rVV10 without spin, then relaxed each glass's atoms and volume at 0 K. Springs kept the hot anions from pairing. So fast a quench leaves more disorder than a real glass has, and the composition may really crystallise or unmix.", "cell": "Number 2 of 6. One cell's values scatter about the glass's.", "atoms_in_the_cell": {"Al": 11, "Hf": 28, "N": 29, "O": 29}, "structure": {"method": "A learned potential's quench, last relaxed in r²SCAN+rVV10 by our DFT code.", "cubic_cell_side_angstrom": 10.63, "positions_angstrom": {"Al": [[6.94, 5.27, 0.81], [10.38, 1.42, 0.33], [2.92, 7.92, 3.35], [4.72, 5.26, 3.68], [7.34, 6.83, 8.59], [1.75, 0.34, 9.18], [4.57, 5.96, 8.07], [6.13, 6.67, 5.7], [6.15, 0.38, 7.91], [2.83, 0.89, 6.87], [0.98, 6.17, 1.71]], "Hf": [[2.79, 0.55, 4.11], [5.86, 0.79, 4.79], [2.42, 3.38, 1.36], [3.8, 8.64, 7.91], [6.91, 3.61, 7.53], [9.75, 4.36, 10.01], [4.25, 6.67, 0.6], [1.05, 9.28, 1.31], [9.76, 3.56, 2.24], [1.96, 5.74, 9.16], [9.45, 9.93, 8.71], [3.92, 3.02, 9.26], [2.62, 5.95, 6.03], [8.42, 3.17, 4.96], [10.32, 0.7, 5.24], [5.42, 2.41, 2.02], [7.25, 1.96, 10.23], [8.19, 0.27, 2.3], [10.11, 5.74, 7.01], [3.94, 10.52, 1.24], [6.25, 8.14, 2.72], [1.47, 3.52, 4.38], [9.12, 6.63, 3.66], [6.47, 9.36, 10.46], [0.78, 8.41, 6.03], [9.13, 7.38, 0.25], [8.11, 8.93, 5.6], [0.71, 2.78, 7.41]], "N": [[7.88, 8.71, 1.47], [5.73, 2.18, 8.53], [4.95, 8.65, 1.06], [6.36, 0.55, 0.89], [2.29, 10.16, 0.04], [8.74, 2.01, 1.01], [0.41, 4.47, 8.51], [4.13, 0.34, 5.79], [7.35, 7.33, 4.3], [1.98, 7.39, 4.77], [4.48, 7.1, 6.61], [4.57, 0.93, 3.12], [0.48, 3.1, 0.54], [2.63, 9.62, 2.68], [10.62, 0.9, 9.2], [0.72, 4.5, 5.97], [8.76, 5.35, 1.06], [10.0, 2.34, 3.87], [3.72, 7.15, 9.31], [3.85, 2.04, 0.56], [3.18, 4.83, 0.07], [1.29, 6.96, 7.47], [9.77, 7.26, 5.46], [0.9, 4.66, 2.69], [5.22, 9.7, 8.78], [9.73, 9.75, 6.73], [2.51, 1.86, 8.4], [3.33, 4.64, 7.89], [1.62, 1.78, 5.73]], "O": [[6.57, 9.84, 3.73], [6.74, 2.42, 5.89], [2.46, 7.15, 1.7], [5.83, 5.98, 1.98], [4.49, 7.14, 3.6], [6.37, 3.62, 0.5], [10.42, 7.49, 2.13], [0.46, 6.1, 0.01], [7.15, 1.96, 3.36], [1.14, 10.04, 4.81], [8.96, 6.13, 8.91], [6.85, 10.37, 6.38], [8.66, 4.7, 3.69], [4.32, 3.95, 2.55], [6.22, 5.39, 8.1], [8.27, 3.36, 9.0], [10.45, 8.75, 10.18], [8.42, 4.57, 6.47], [9.57, 2.14, 6.54], [5.86, 5.08, 5.01], [10.31, 0.07, 1.58], [7.69, 0.33, 8.99], [6.51, 6.59, 10.25], [3.16, 4.67, 4.58], [2.13, 2.1, 2.99], [8.01, 8.41, 9.34], [7.24, 7.48, 6.92], [8.97, 10.25, 4.13], [2.16, 9.95, 7.65]]}}, "density": {"method": "The volume that VASP's r²SCAN+rVV10 gave after the learned potential's quench.", "known_error": "It was 4% from the measured density (root mean square) in 45 oxide glasses and dense films.", "g_per_cm3": 8.52}, "thermal_conductivity": {"method": "Calculated by the harmonic theory of Allen and Feldman, in r²SCAN+rVV10 without spin, by our plane-wave PAW DFT code. That relaxed the cell's atoms again at its volume, to 0.003 eV/Å, and found its force constants by perturbation theory, at 500 eV and Γ. They were interpolated to 4×4×4 wavevectors, with the long-ranged forces of the Born charges. A mode's diffusivity sums its couplings to the others by the heat flux, and we gave that sum's delta function a Gaussian's standard deviation of 1.3 meV, which is four spacings of the lower half of the modes. The modes have Bose–Einstein statistics, and the structure is frozen at every temperature. Anharmonicity, the long free paths of sound waves, any electrons' heat and a film's interfaces are left out.", "known_error": "It usually reads low, and it failed its check on films. For about 55 bulk oxide glasses at room temperature, it gave a median 0.8 of the measured value, and 0.65 to 1.1 for eight in ten. About a quarter of those were measured as diffusivities, which we multiplied by our own heat capacities. For 19 oxide and nitride films the median was 0.8 too, but that range was 0.5 to 1.6, and it predicted the changes between one laboratory's films no better than assuming none. In–Zn and In–Ga–Zn oxides read 0.45 to 0.75, and no oxide of Hf or Zr could be checked. Other temperatures are nearly unchecked, and the cold values can be much lower still, as Si₃N₄'s was at 100 K.", "at_300_k_w_per_m_k": 0.779, "along_x_y_and_z_at_300_k_w_per_m_k": [0.777, 0.707, 0.853], "by_temperature_w_per_m_k": {"100 K": 0.362, "150 K": 0.505, "200 K": 0.622, "250 K": 0.712, "300 K": 0.779, "400 K": 0.866, "500 K": 0.915, "600 K": 0.946}}, "dielectric_response": {"method": "Perturbation theory in r²SCAN+rVV10 by our DFT code, on a shifted 2×2×2 mesh, with the ions' part from the harmonic modes at Γ. One soft mode can dominate that part in a cell.", "known_error": "These weren't themselves checked against measurements. In 356 oxide cells both constants were a median 2% above those of a method in VASP, whose static constant erred by about 25% against measured oxides. That one was 1.6 to 1.8 times too high for five of nine films with much La or Zr, and only 0.4 to 0.6 of the four highest measured constants, those of Nb₂O₅, SrTa₂O₆, LaLuO₃ and a bismuth borate.", "electronic_dielectric_constant": 5.46, "static_dielectric_constant": 25.7, "mean_born_charges_e": {"Al": 2.91, "Hf": 4.8, "N": -3.18, "O": -2.56}}, "run_times": ["r²SCAN+rVV10 relaxation, perturbation theory with a field and Allen–Feldman sums in our DFT code (97 atoms): 921 s on 16 vCPUs (AMD EPYC)."]}